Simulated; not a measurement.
{"material": "amorphous Mg₀.₆Ca₀.₄O₁ on 4H-SiC", "family": "amorphous insulators on GaN and silicon carbide", "design": {"channel": "4H-SiC", "host": "Mg", "guest": "Ca", "share": 0.4, "nitrogen": 0}, "what": "one cell of amorphous Mg₀.₆Ca₀.₄O₁", "formula": "Ca24Mg36O60", "method": "Quenched from the melt with the learned potential PET-MAD, which also gave the vibrations, and relaxed with its cell in r²SCAN (our DFT code). The gap with vibrations is from one snapshot, so its difference from the gap at rest is noisy. A gap is at Γ. It passes over one filled level for every 20 anions, and up to as many empty ones that are spread over fewer than ten atoms. The optical permittivity is from r²SCAN in VASP.", "check_against_measurements": {"summary": "Barriers for holes were compared with 18 photoemission values from three groups, mostly of simple oxides on GaN. A change of insulator within one group's values was 0.63 eV off, against 1.03 eV for predicting no change, but among the metal oxides alone it was hardly better than predicting no change. Barriers for electrons failed the same check (1.6 eV off, no better than no change), and oxynitrides, the interface's own dipole and the other properties are unchecked.", "properties": {"barrier for holes": {"bar": "missed, with an error in a change of 0.63 eV, where 0.5 was allowed and predicting no change gives 1.03", "least_change_taken_as_resolved": "0.65 eV"}}, "failed": {"barrier for electrons": "an error in a change of 1.63 eV, against a bar of 0.50 and 1.60 for predicting no change"}}, "known_limit": "Against 12 measured cases on GaN and SiC, ten of this method's conduction edges were within about 0.8 eV, as often high as low. MgO's was about 3 eV too low, and that of an oxide of Al and Ti 1.5 eV too high. So a change in the barrier for electrons between insulators was no better than predicting none.", "caveats": ["By our own rule, a cell is partly crystallised if its cations' strongest Bragg peak is over half a perfect crystal's. Glassy ones have 0.15 to 0.4 of it, and some lie between.", "The hybrid's gaps of these glasses can miss those of real films by about 2 eV either way. Silica's is 9.9 eV against a measured 8.9 (Afanas'ev and Stesmans, 2000), and MgO's barriers on GaN are 2.3 eV for holes and 0.1 for electrons, against a measured 1.2 and 2.8 (Supardan and colleagues, 2019)."], "quench_ps": 14.4, "partly_crystallised": false, "density_g_cm3": 2.914, "optical_permittivity_zz": 3.114, "gap_ev": {"r2scan": 3.398, "hse06": 4.33, "dielectric_dependent_pbe0": 5.699, "dielectric_dependent_pbe0_with_vibrations": 5.521}, "cations": {"Ca": {"anions_around": 5.333, "median_bond_angstrom": 2.346}, "Mg": {"anions_around": 4.333, "median_bond_angstrom": 2.006}}, "largest_force_left_ev_angstrom": 0.014, "structure_from_learned_potential": {"lattice_angstrom": [[11.737, 0.0, 0.0], [0.0, 11.737, 0.0], [0.0, 0.0, 11.737]], "sites_fractional": [["Ca", 0.503, 0.6124, 0.7931], ["O", 0.2526, 0.041, 0.9273], ["Ca", 0.0738, 0.6531, 0.3024], ["O", 0.43, 0.0806, 0.554], ["O", 0.0616, 0.6379, 0.7727], ["O", 0.3718, 0.2738, 0.7631], ["O", 0.9477, 0.7383, 0.0239], ["Ca", 0.0839, 0.0576, 0.2245], ["Mg", 0.7498, 0.7529, 0.2668], ["Ca", 0.5042, 0.8256, 0.2944], ["O", 0.0438, 0.2495, 0.1424], ["Mg", 0.6065, 0.056, 0.7603], ["O", 0.2807, 0.2733, 0.4768], ["O", 0.0995, 0.3265, 0.8837], ["Mg", 0.348, 0.6185, 0.4015], ["O", 0.981, 0.5116, 0.9768], ["O", 0.8434, 0.3374, 0.2563], ["O", 0.2962, 0.322, 0.1117], ["O", 0.5218, 0.7757, 0.6901], ["O", 0.7418, 0.5184, 0.0354], ["O", 0.0063, 0.2574, 0.4817], ["Mg", 0.9438, 0.8629, 0.1306], ["O", 0.8417, 0.2548, 0.9901], ["O", 0.65, 0.9737, 0.6234], ["O", 0.1783, 0.6025, 0.1394], ["Ca", 0.8587, 0.7463, 0.5297], ["Mg", 0.0857, 0.645, 0.0097], ["O", 0.8793, 0.6493, 0.2468], ["Ca", 0.3453, 0.6573, 0.0523], ["Ca", 0.5178, 0.5495, 0.2656], ["Mg", 0.0032, 0.2996, 0.3046], ["Mg", 0.7675, 0.0275, 0.2569], ["Mg", 0.3863, 0.2341, 0.598], ["Mg", 0.8985, 0.1205, 0.4573], ["Mg", 0.875, 0.5993, 0.0807], ["O", 0.3388, 0.4661, 0.3279], ["Mg", 0.6148, 0.6178, 0.0402], ["Mg", 0.4296, 0.3337, 0.3862], ["Mg", 0.6997, 0.9491, 0.4656], ["O", 0.8869, 0.1131, 0.6957], ["Mg", 0.2179, 0.45, 0.2072], ["Ca", 0.7562, 0.2495, 0.6393], ["Ca", 0.6387, 0.1584, 0.9781], ["O", 0.7858, 0.8879, 0.1749], ["Mg", 0.0095, 0.4778, 0.8093], ["O", 0.6965, 0.9727, 0.8822], ["O", 0.062, 0.8521, 0.2601], ["O", 0.8755, 0.9482, 0.4901], ["Mg", 0.7249, 0.3024, 0.3762], ["O", 0.4746, 0.1317, 0.0858], ["Ca", 0.8837, 0.0588, 0.8966], ["O", 0.6479, 0.2092, 0.7863], ["O", 0.4503, 0.0098, 0.7818], ["Mg", 0.5461, 0.7431, 0.5272], ["Ca", 0.6054, 0.4661, 0.5503], ["Ca", 0.3322, 0.0284, 0.4033], ["Mg", 0.3685, 0.0144, 0.0484], ["Mg", 0.2068, 0.7053, 0.8098], ["Ca", 0.745, 0.4051, 0.873], ["Ca", 0.2469, 0.4188, 0.7843], ["O", 0.5969, 0.4602, 0.742], ["O", 0.2751, 0.0374, 0.1911], ["Mg", 0.0324, 0.9065, 0.4187], ["Ca", 0.6327, 0.8656, 0.0429], ["Ca", 0.1808, 0.4321, 0.4729], ["O", 0.0039, 0.9284, 0.8184], ["O", 0.3213, 0.5904, 0.853], ["Mg", 0.6589, 0.8242, 0.7782], ["O", 0.1943, 0.7796, 0.9649], ["O", 0.6138, 0.7104, 0.182], ["O", 0.1392, 0.0323, 0.4328], ["O", 0.4066, 0.8461, 0.4832], ["O", 0.4779, 0.5313, 0.0778], ["O", 0.7296, 0.155, 0.4598], ["O", 0.5716, 0.3351, 0.9663], ["O", 0.3493, 0.7215, 0.2677], ["O", 0.5936, 0.3785, 0.2982], ["O", 0.686, 0.7818, 0.4289], ["Mg", 0.3135, 0.11, 0.7827], ["Mg", 0.5576, 0.1422, 0.4659], ["O", 0.9551, 0.5807, 0.5085], ["Mg", 0.1176, 0.9332, 0.9398], ["Mg", 0.983, 0.3499, 0.0107], ["Mg", 0.824, 0.965, 0.6576], ["O", 0.5055, 0.602, 0.4574], ["O", 0.9135, 0.1043, 0.2905], ["Mg", 0.4659, 0.9358, 0.6249], ["Mg", 0.9302, 0.4306, 0.5815], ["O", 0.2274, 0.6222, 0.5111], ["O", 0.5244, 0.2999, 0.5272], ["O", 0.0764, 0.4509, 0.3112], ["O", 0.6094, 0.9971, 0.3302], ["O", 0.607, 0.7261, 0.912], ["Mg", 0.5275, 0.32, 0.8006], ["O", 0.447, 0.1765, 0.3262], ["Mg", 0.1536, 0.1752, 0.5143], ["Mg", 0.4383, 0.3775, 0.0471], ["Ca", 0.1082, 0.9518, 0.6656], ["Ca", 0.9255, 0.7585, 0.8366], ["O", 0.0769, 0.7995, 0.5381], ["O", 0.0117, 0.0026, 0.0518], ["Mg", 0.5632, 0.1195, 0.2253], ["O", 0.8041, 0.8012, 0.7], ["Ca", 0.2363, 0.8348, 0.1705], ["O", 0.1819, 0.1308, 0.6752], ["Ca", 0.1762, 0.205, 0.0081], ["Ca", 0.3863, 0.8562, 0.8576], ["Mg", 0.0838, 0.6308, 0.601], ["Ca", 0.6933, 0.3636, 0.1321], ["O", 0.8828, 0.3869, 0.7366], ["O", 0.2575, 0.8305, 0.7117], ["O", 0.7097, 0.151, 0.16], ["O", 0.0991, 0.4349, 0.6553], ["O", 0.7807, 0.4027, 0.5002], ["Ca", 0.0288, 0.2441, 0.7195], ["Mg", 0.2593, 0.7824, 0.5515], ["O", 0.4242, 0.8605, 0.0564], ["Mg", 0.8742, 0.1991, 0.1505], ["Ca", 0.8741, 0.499, 0.3543], ["Mg", 0.3532, 0.1884, 0.1927]]}, "structure_after_r2scan": {"lattice_angstrom": [[11.752, -0.013, -0.138], [-0.013, 11.815, 0.125], [-0.138, 0.125, 11.481]], "sites_fractional": [["Ca", 0.5046, 0.6138, 0.779], ["O", 0.2529, 0.0489, 0.937], ["Ca", 0.0767, 0.6462, 0.298], ["O", 0.4282, 0.074, 0.5746], ["O", 0.0777, 0.6357, 0.7883], ["O", 0.3722, 0.2753, 0.7754], ["O", 0.9556, 0.737, 0.0176], ["Ca", 0.0808, 0.0581, 0.2308], ["Mg", 0.7497, 0.7556, 0.2672], ["Ca", 0.4994, 0.8311, 0.2708], ["O", 0.0414, 0.2521, 0.1472], ["Mg", 0.5999, 0.0524, 0.7527], ["O", 0.2742, 0.2593, 0.4593], ["O", 0.1013, 0.3301, 0.8858], ["Mg", 0.3407, 0.617, 0.3914], ["O", 0.9642, 0.5069, 0.9665], ["O", 0.8363, 0.344, 0.2484], ["O", 0.2905, 0.3271, 0.1099], ["O", 0.5193, 0.776, 0.6797], ["O", 0.7363, 0.5276, 0.0319], ["O", 0.0048, 0.2639, 0.491], ["Mg", 0.9523, 0.8536, 0.1331], ["O", 0.8468, 0.2443, 0.9809], ["O", 0.6588, 0.9681, 0.6273], ["O", 0.1639, 0.5812, 0.1274], ["Ca", 0.8521, 0.7409, 0.5307], ["Mg", 0.0817, 0.6335, 0.9897], ["O", 0.8816, 0.6559, 0.2439], ["Ca", 0.3335, 0.6192, 0.0585], ["Ca", 0.5152, 0.554, 0.2676], ["Mg", 0.9925, 0.2963, 0.3105], ["Mg", 0.7734, 0.0271, 0.2618], ["Mg", 0.3637, 0.2257, 0.6051], ["Mg", 0.8936, 0.1168, 0.4747], ["Mg", 0.8736, 0.6023, 0.0759], ["O", 0.3304, 0.4614, 0.3288], ["Mg", 0.6055, 0.6204, 0.0365], ["Mg", 0.4316, 0.3365, 0.3944], ["Mg", 0.6904, 0.9405, 0.4649], ["O", 0.903, 0.1091, 0.6652], ["Mg", 0.203, 0.4357, 0.2066], ["Ca", 0.7669, 0.2505, 0.6414], ["Ca", 0.6482, 0.1647, 0.97], ["O", 0.7981, 0.8905, 0.176], ["Mg", 0.0135, 0.4739, 0.8055], ["O", 0.7077, 0.9755, 0.8806], ["O", 0.0719, 0.8477, 0.2649], ["O", 0.867, 0.9408, 0.4796], ["Mg", 0.727, 0.2985, 0.3722], ["O", 0.4682, 0.1721, 0.0914], ["Ca", 0.8904, 0.0538, 0.9058], ["O", 0.6457, 0.2037, 0.7722], ["O", 0.453, 0.9994, 0.8034], ["Mg", 0.5341, 0.7457, 0.5164], ["Ca", 0.6084, 0.4644, 0.5395], ["Ca", 0.3319, 0.034, 0.4103], ["Mg", 0.3751, 0.0401, 0.057], ["Mg", 0.222, 0.7152, 0.8067], ["Ca", 0.7512, 0.4171, 0.8701], ["Ca", 0.2515, 0.4214, 0.7959], ["O", 0.6088, 0.4676, 0.734], ["O", 0.2746, 0.0535, 0.2001], ["Mg", 0.0251, 0.8991, 0.4215], ["Ca", 0.6476, 0.8721, 0.0433], ["Ca", 0.1842, 0.428, 0.4707], ["O", 0.0133, 0.9348, 0.8148], ["O", 0.3287, 0.5934, 0.8517], ["Mg", 0.656, 0.8311, 0.7655], ["O", 0.215, 0.785, 0.9674], ["O", 0.6154, 0.7105, 0.1782], ["O", 0.1323, 0.0243, 0.4456], ["O", 0.3896, 0.8469, 0.4682], ["O", 0.4858, 0.5081, 0.0812], ["O", 0.7215, 0.1565, 0.4635], ["O", 0.5834, 0.3376, 0.9523], ["O", 0.3533, 0.7064, 0.2441], ["O", 0.5926, 0.3876, 0.3161], ["O", 0.6806, 0.7735, 0.4288], ["Mg", 0.3237, 0.1085, 0.7955], ["Mg", 0.5539, 0.1506, 0.4923], ["O", 0.9481, 0.579, 0.5114], ["Mg", 0.1274, 0.9353, 0.9407], ["Mg", 0.981, 0.3478, 0.0081], ["Mg", 0.8277, 0.961, 0.6566], ["O", 0.493, 0.5999, 0.4612], ["O", 0.9143, 0.1175, 0.3002], ["Mg", 0.4256, 0.9169, 0.6423], ["Mg", 0.9352, 0.4228, 0.5737], ["O", 0.211, 0.6277, 0.4881], ["O", 0.5058, 0.3044, 0.5515], ["O", 0.0671, 0.4467, 0.3159], ["O", 0.614, 0.9849, 0.317], ["O", 0.5838, 0.7383, 0.9124], ["Mg", 0.5341, 0.323, 0.7783], ["O", 0.4577, 0.1779, 0.34], ["Mg", 0.1457, 0.1733, 0.5092], ["Mg", 0.4437, 0.3479, 0.0387], ["Ca", 0.1159, 0.961, 0.6595], ["Ca", 0.9393, 0.7641, 0.8275], ["O", 0.0682, 0.7973, 0.5524], ["O", 0.0215, 0.995, 0.0553], ["Mg", 0.5635, 0.1203, 0.2298], ["O", 0.8047, 0.7966, 0.7028], ["Ca", 0.2439, 0.8424, 0.1657], ["O", 0.1975, 0.1395, 0.6727], ["Ca", 0.1735, 0.205, 0.0163], ["Ca", 0.408, 0.8451, 0.8945], ["Mg", 0.0825, 0.6232, 0.6017], ["Ca", 0.6748, 0.3786, 0.1313], ["O", 0.8911, 0.3802, 0.7331], ["O", 0.2725, 0.8391, 0.7006], ["O", 0.708, 0.1524, 0.1615], ["O", 0.1074, 0.4429, 0.6546], ["O", 0.7831, 0.3972, 0.4967], ["Ca", 0.0376, 0.2437, 0.7184], ["Mg", 0.2445, 0.7837, 0.5377], ["O", 0.4482, 0.8972, 0.0828], ["Mg", 0.8663, 0.2073, 0.1514], ["Ca", 0.8683, 0.5018, 0.3498], ["Mg", 0.3491, 0.2042, 0.2117]]}, "run_times": ["r²SCAN and HSE06 on the channel's crystal in our DFT code (8 atoms): 8 s on 16 vCPUs (Intel Xeon).", "melt, quench and vibrations of the glass with PET-MAD, 6 runs (120 atoms): 1,305 to 1,945 s each on 4 vCPUs (AMD EPYC, Intel Xeon).", "r²SCAN relaxation of the glass in our DFT code, 6 runs (120 atoms): 197 to 710 s each on 16 vCPUs (Intel Xeon).", "levels of the glass in our DFT code, once with HSE06 and twice with dielectric-dependent PBE0, 6 runs (120 atoms): 541 to 1,906 s each on 16 vCPUs (Intel Xeon).", "melt and quench of the insulator on the channel with PET-MAD, 10 runs (294 atoms): 985 to 1,802 s each on 16 vCPUs (AMD EPYC, Intel Xeon).", "r²SCAN relaxation of the stack in our DFT code, 10 runs (390 atoms): 245 to 599 s each on 16 vCPUs (Intel Xeon)."]}